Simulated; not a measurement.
{"formula": "Y3PdZn8", "space_group": "R3m", "property": "Bader charges", "method": {"name": "r²SCAN, with Bader's analysis of the density", "program": "our DFT code", "known_error": "In our tests on over 100 crystals, our DFT code's and VASP's mean charges of an element differed by 0.01 e in the median, and by about 0.3 e at most, in perchlorates, where our DFT code's match a calculation with all the electrons."}, "notes": ["Sites are numbered by element in the order of the structure's list, and are given only where an element's atoms differ by 0.05 e or more.", "A Bader charge is not an oxidation state: in a salt it's usually smaller, and in an alloy it also counts how the atoms share the space.", "Our own script averages the atoms' charges, and gives any maximum of the density on a bond between two like atoms of a non-metal or metalloid to those atoms.", "Electrons between the atoms, as in an electride, count as an atom's unless the density has a maximum there."], "structure": {"cell": {"a": 5.252, "c": 26.507}, "sites": [["Y", "3a", 0, 0, 0], ["Y", "3a", 0, 0, 0.1265], ["Y", "3a", 0, 0, 0.5134], ["Pd", "3a", 0, 0, 0.6239], ["Zn", "3a", 0, 0, 0.3155], ["Zn", "3a", 0, 0, 0.8189], ["Zn", "9b", 0.167, 0.833, 0.9021], ["Zn", "9b", 0.1672, 0.8328, 0.3984]], "relaxed_in": "r²SCAN", "starting_structure": "a calculated one from the Alexandria database"}, "values": {"mean_charges_e": {"Y": 1.52, "Pd": -0.75, "Zn": -0.48}, "charges_of_unlike_sites_e": {"Y1": 1.61, "Y2": 1.46, "Y3": 1.51, "Zn1": -0.23, "Zn2": -0.85, "Zn3": -0.37, "Zn4": -0.55}, "mean_basin_volumes_Å3": {"Y": 16.1, "Pd": 22.3, "Zn": 17.6}}, "ground_state": {"method": "r²SCAN", "program": "our DFT code", "energy_above_hull_meV_per_atom": 79, "magnetic_order": "none"}, "run_times": {"this_property": ["Our DFT code, r²SCAN single point with Bader charges (12 atoms, 500 k-points): 45 s on 4 vCPUs (AMD EPYC)."]}}